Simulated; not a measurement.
{"formula": "SnS2", "space_group": "R-3m", "property": "orbital make-up of the electronic states", "method": {"name": "r²SCAN+rVV10, with Löwdin's projections of the states", "program": "our DFT code", "known_error": "In our tests on 61 crystals, our DFT code and VASP agreed within 0.05 eV on a centre and 1 point on a share nine times in ten, but another choice of orbitals often changes a share by 10 to 60% of itself, and typically moves a centre by 0.1 eV, or by 0.3 for an early metal's d and 0.7 for a metal's p."}, "notes": ["Our DFT code projects the states on free atoms' orbitals, made orthogonal by Löwdin's method, and our own script averages over energy, so counts and shares are approximate.", "A shell's centre is the mean energy of the middle 80% of its filled states, over all its element's atoms, and its marks are the means around their 10% and 90% points. Its count includes its share of the bonds, so a formally empty shell has one too.", "Energies are from the valence-band top, and states are counted down to −17 eV. A shell may have gaps between its marks, so its centre is a mean and needn't be a level. Weight in a distant band can pull a mark far out, and the centre too.", "The shares of the highest filled and the lowest empty state are means over any states that are degenerate with them. Those within 0.3 eV can differ, since a flatter band nearby can outweigh that state.", "The rest of the states lies in shells that aren't named, such as most elements' outer s, or in no orbital, as between the atoms.", "These states are calculated without spin–orbit coupling, which would split Sn 5p.", "The remaining notes are on the crystal's structure and ground state.", "A crystal with this formula and space group has been made, but this one began from another, predicted structure, and needn't have the same arrangement of atoms.", "The gap in r²SCAN+rVV10 is typically 20 to 30% too narrow, by our tests."], "structure": {"cell": {"a": 3.651, "c": 20.068}, "sites": [["Sn", "3a", 0, 0, 0], ["S", "6c", 0, 0, 0.4065]], "relaxed_in": "r²SCAN+rVV10", "starting_structure": "a calculated one from the Open Quantum Materials Database"}, "values": {"filled_shells": {"Sn 5s": {"electrons_per_atom": 1.2, "centre_eV": -7.41, "lower_mark_eV": -13.4, "upper_mark_eV": -5.1}, "Sn 5p": {"electrons_per_atom": 2.0, "centre_eV": null, "lower_mark_eV": null, "upper_mark_eV": -1.7}, "S 3p": {"electrons_per_atom": 4.5, "centre_eV": -1.77, "lower_mark_eV": -5.0, "upper_mark_eV": -0.2}}, "shares_within_0.3_eV_of_the_valence_band_top_percent": {"S 3p": 97, "Sn 5p": 1, "the rest": 2}, "shares_within_0.3_eV_of_the_conduction_band_bottom_percent": {"S 3p": 52, "Sn 5s": 38, "Sn 5p": 1, "the rest": 9}, "shares_of_the_highest_filled_state_percent": {"S 3p": 98, "the rest": 2}, "shares_of_the_lowest_empty_state_percent": {"S 3p": 52, "Sn 5s": 38, "the rest": 10}}, "ground_state": {"method": "r²SCAN+rVV10", "program": "our DFT code", "energy_above_hull_meV_per_atom": 26, "magnetic_order": "none"}, "notes_on_the_results": {"notes": ["Part of Sn 5p lies far down, among the s bands, which pull its lower mark down to −12.6 eV, and can pull its centre too, which comes out at −5.50 eV, so neither is given as a value.", "The remaining notes are on the crystal's structure and ground state.", "The crystal lies 26 meV per atom above another structure of this formula, a measured one (COD 7038079) in space group P-3m1."]}, "run_times": {"this_property": ["Our DFT code, r²SCAN+rVV10 single point with density of states (3 atoms, 8×8×8 k-mesh, 18×18×18 k-mesh for the density of states): 7 s on 16 vCPUs (AMD EPYC)."]}}